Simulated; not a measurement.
{"formula": "NiIr2", "space_group": "Immm", "property": "magnetic ground state among collinear orders", "method": {"name": "r²SCAN", "program": "dft", "known_error": "On metals of V to Ni other than oxides and halides in our tests, it told rightly whether a magnet has a net moment or is an antiferromagnet in 82 of 96, made strong magnets' net moments 14% too large on average, and gave moments to 13 of 22 that have no magnetic order. Its competing phases and elements may have used one too. Put on one zero, their energies agreed within 0.13 meV per atom in nine of ten, but about one magnetic run in fifty ended in another state."}, "notes": ["The values leave out spin–orbit coupling."], "structure": {"cell": {"a": 2.703, "b": 3.687, "c": 7.849}, "sites": [["Ni", "2a", 0, 0, 0], ["Ir", "4i", 0, 0, 0.3348]], "relaxed_in": "r²SCAN", "starting_structure": "a calculated one, made by putting other elements into a structure from the Materials Project or the Crystallography Open Database and relaxing it with the learned potential PET-OMat"}, "values": {"magnetic_order": "none", "kind_of_order_is_decided_in_this_method": true, "net_moment_μB_per_formula_unit": 0.0}, "ground_state": {"method": "r²SCAN", "program": "dft", "energy_above_hull_meV_per_atom": 7}, "notes_on_the_results": {"notes": ["No lower state came from starting with parallel or opposed spins."]}}